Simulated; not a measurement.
{"material": "ZrAg on O-terminated diamond(001)", "family": "contacts to diamond", "design": {"semiconductor": "diamond", "face": "(001)", "contact": "ZrAg", "termination": "O"}, "name": "ZrAg on O-terminated diamond(001)", "semiconductor": "diamond", "semiconductor_face": "(001)", "contact": "ZrAg", "contact_structure": "relaxed from COD 1509569", "contact_space_group": "P4/nmm", "spin": "none, so any magnetic order is left out", "terminating_element": "O", "segregated_element": null, "method": "Periodic cells of alternating semiconductor and contact, each with two interfaces and its own orientation of the contact, which takes the strain. The learned potential PET-MAD chose each cell's endings and arrangement. Our DFT code then relaxed all but the semiconductor's middle in r²SCAN (PAW, 480 eV). A barrier joins r²SCAN's Fermi level to the bulk's HSE06 band edges through the electrostatic potential in that middle, with spin–orbit coupling in the valence edge. It and the interface energy are means of the cell's two interfaces. The interface energy is against the bulk semiconductor and the strained contact, whose strain energy is the learned potential's, at the chemical potentials given, which are in the middle of any range that is left free, and against the pure element for any added atoms. That with no reservoir has each cell at the potentials that favour it least, of those that the two crystals allow. A relaxation has settled once its forces are under 0.12 eV/Å and the next step promises under 0.03 eV, or once they are under 0.35 eV/Å and two steps have gained under 0.03 eV.", "check_against_measurements": {"summary": "This method failed its comparison with measurements on such contacts. Against published hole barriers of 38 contacts on bare or terminated diamond, it was 0.62 eV off (root mean square), and 0.31 eV too high on average. The difference between two contacts or terminations was 0.66 eV off, which ties with the 0.67 eV of predicting none. Compounds and interface energies are unchecked. That comparison came before terminated faces were made to keep their order, and a rerun of most of those cases was no better. The calculated gap is 5.30 eV, against a measured 5.47 (as quoted by Baumann and Nemanich, Journal of Applied Physics 83, 2072, 1998). So these values are this method's, and aren't known to be a real contact's.", "properties": {}}, "notes": ["with one cell, the barrier is that of the arrangement found, and another search could give a different one", "the interface energy includes the added atoms' binding, against their own gas or crystal, so it can be negative", "every interface is clean and at 0 K; the search lets the outer 3 to 4 Å of each crystal mix, which for a reactive metal can take up most or all of the contact, as that may be only 11 Å thick", "the search is short and can miss the lowest arrangement, and the barriers have no image lowering or band bending", "the k-mesh is shifted to leave out the zone's centre, so states at a band's very edge aren't sampled; a negative barrier means that the Fermi level lies in the band, and its size is rough", "VASP supplied the band edges' small steps from the k-mesh to the true extrema, and the spin–orbit shift", "each face has one terminating atom for each of its outer atoms, and the search favoured arrangements that keep that layer on it under the contact"], "electron_barrier_eV": 3.15, "hole_barrier_eV": 2.14, "hse06_band_gap_eV": 5.3, "interface_energy_J_per_m2": -6.62, "interface_energy_with_no_reservoir_J_per_m2": -6.62, "values_are": "means over the cells", "cells_without_a_result": 0, "barrier_standard_error_eV": 0.52, "barrier_standard_error_is": "from the 0.52 eV by which such a contact's cells usually scatter", "chemical_potentials_against_the_elements_eV": {"C": 0.0, "Zr": -0.13, "Ag": -0.13}, "cells": [{"contact_face": "(001)", "contact_strains_percent": [2.4, 2.4], "area_angstrom2": 25.4, "formula": "C84Ag8O8Zr8", "electron_barrier_eV": 3.15, "hole_barrier_eV": 2.14, "interface_energy_J_per_m2": -6.62, "k_mesh": [6, 6, 1], "largest_force_eV_per_angstrom": 0.347, "relaxation_settled": true, "thickest_mixed_layer_angstrom": 0.0, "contact_atoms": 16, "contact_atoms_over_3.6_angstrom_from_the_semiconductors": 12, "structure_from_the_learned_potential": {"lattice_angstrom": [[5.035, 0.0, 0.0], [0.0, 5.035, 0.0], [-0.008, 2.522, 33.931]], "species": ["Ag", "Ag", "Ag", "Ag", "Zr", "Zr", "O", "O", "O", "O", "C", "C", "C", "C", "C", "C", "C", "C", "C", "C", "C", "C", "C", "C", "C", "C", "C", "C", "C", "C", "C", "C", "C", "C", "C", "C", "C", "C", "C", "C", "C", "C", "C", "C", "C", "C", "C", "C", "C", "C", "C", "C", "C", "C", "C", "C", "C", "C", "C", "C", "C", "C", "C", "C", "C", "C", "C", "C", "C", "C", "C", "C", "C", "C", "C", "C", "C", "C", "C", "C", "C", "C", "C", "C", "C", "C", "C", "C", "C", "C", "C", "C", "C", "C", "O", "O", "O", "O", "Zr", "Zr", "Ag", "Ag", "Ag", "Ag", "Zr", "Zr", "Zr", "Zr"], "cartesian_positions_angstrom": [[2.525, 1.251, -13.549], [0.021, 3.764, -13.488], [5.04, 1.246, -12.207], [2.537, 3.77, -12.183], [2.525, 1.254, -10.517], [0.008, 3.772, -10.341], [3.772, 2.479, -9.271], [1.274, 2.474, -9.269], [3.769, 0.022, -9.273], [1.276, 0.029, -9.269], [1.26, 2.078, -7.928], [3.784, 2.067, -7.933], [1.258, 0.446, -7.933], [3.78, 0.429, -7.935], [2.517, 0.084, -7.124], [2.524, 2.431, -7.126], [0.001, 2.434, -7.132], [0.002, 0.073, -7.13], [2.52, 3.777, -6.313], [-0.003, 3.77, -6.309], [2.516, 1.256, -6.144], [0.004, 1.253, -6.151], [3.777, 3.773, -5.387], [1.256, 3.774, -5.386], [1.258, 1.256, -5.296], [3.78, 1.256, -5.296], [3.775, 5.021, -4.45], [1.258, 2.52, -4.452], [3.778, 2.525, -4.452], [1.26, -0.008, -4.449], [2.518, 2.518, -3.561], [2.518, 0.0, -3.561], [0.0, 2.518, -3.561], [0.0, 0.0, -3.561], [2.518, 3.777, -2.67], [2.518, 1.259, -2.67], [0.0, 3.777, -2.67], [0.0, 1.259, -2.67], [3.777, 1.259, -1.78], [3.777, 3.777, -1.78], [1.259, 1.259, -1.78], [1.259, 3.777, -1.78], [3.777, 2.518, -0.89], [3.777, 5.036, -0.89], [1.259, 2.518, -0.89], [1.259, 5.036, -0.89], [0.0, 0.0, 0.0], [0.0, 2.518, 0.0], [2.518, 0.0, 0.0], [2.518, 2.518, 0.0], [0.0, 1.259, 0.89], [0.0, 3.777, 0.89], [2.518, 1.259, 0.89], [2.518, 3.777, 0.89], [1.259, 3.777, 1.78], [1.259, 1.259, 1.78], [3.777, 3.777, 1.78], [3.777, 1.259, 1.78], [1.259, 0.0, 2.67], [1.259, 2.518, 2.67], [3.777, 0.0, 2.67], [3.777, 2.518, 2.67], [2.518, 2.518, 3.561], [2.518, 0.0, 3.561], [5.036, 2.518, 3.561], [5.036, 0.0, 3.561], [2.52, 3.778, 4.442], [2.515, 1.254, 4.444], [5.038, 1.258, 4.457], [5.034, 3.781, 4.455], [1.274, 1.256, 5.344], [3.762, 1.257, 5.342], [1.272, 3.776, 5.336], [3.763, 3.779, 5.336], [1.268, -0.002, 6.23], [3.757, 2.522, 6.219], [3.755, 5.031, 6.223], [1.268, 2.517, 6.227], [5.028, 2.522, 7.06], [5.027, 5.027, 7.063], [2.516, 0.004, 7.164], [2.517, 2.522, 7.16], [5.025, 1.26, 7.92], [5.029, 3.772, 7.928], [2.511, 3.778, 8.092], [2.516, 1.266, 8.085], [3.847, 1.257, 8.906], [3.849, 3.779, 8.897], [1.172, 3.775, 8.903], [1.178, 1.259, 8.899], [0.805, 2.511, 9.704], [4.206, 2.52, 9.709], [4.212, 0.001, 9.713], [0.814, 0.005, 9.707], [1.218, 2.525, 11.042], [1.222, 5.026, 11.046], [3.795, 2.538, 11.048], [3.797, 5.018, 11.051], [2.51, 1.262, 12.12], [5.029, 3.778, 12.287], [2.503, 3.754, 13.962], [0.015, 1.259, 13.984], [2.536, 1.239, 15.266], [5.025, 3.777, 15.326], [0.008, 1.25, 16.921], [2.517, 3.763, 16.914], [0.002, 3.767, 18.791], [2.526, 1.249, 18.79]]}, "structure_relaxed_in_r2scan": {"lattice_angstrom": [[5.035, 0.0, 0.0], [0.0, 5.035, 0.0], [-0.0, 2.514, 33.898]], "species": ["Ag", "Ag", "Ag", "Ag", "Zr", "Zr", "O", "O", "O", "O", "C", "C", "C", "C", "C", "C", "C", "C", "C", "C", "C", "C", "C", "C", "C", "C", "C", "C", "C", "C", "C", "C", "C", "C", "C", "C", "C", "C", "C", "C", "C", "C", "C", "C", "C", "C", "C", "C", "C", "C", "C", "C", "C", "C", "C", "C", "C", "C", "C", "C", "C", "C", "C", "C", "C", "C", "C", "C", "C", "C", "C", "C", "C", "C", "C", "C", "C", "C", "C", "C", "C", "C", "C", "C", "C", "C", "C", "C", "C", "C", "C", "C", "C", "C", "O", "O", "O", "O", "Zr", "Zr", "Ag", "Ag", "Ag", "Ag", "Zr", "Zr", "Zr", "Zr"], "cartesian_positions_angstrom": [[2.519, 1.259, -13.597], [0.001, 3.777, -13.534], [5.036, 1.259, -12.167], [2.519, 3.777, -12.137], [2.518, 1.26, -10.556], [0.001, 3.778, -10.351], [3.767, 2.488, -9.264], [1.269, 2.487, -9.261], [3.767, 0.033, -9.262], [1.269, 0.033, -9.259], [1.254, 2.083, -7.94], [3.781, 2.078, -7.945], [1.257, 0.441, -7.938], [3.783, 0.438, -7.942], [2.522, 0.074, -7.128], [2.521, 2.438, -7.13], [-0.003, 2.437, -7.129], [0.001, 0.079, -7.124], [2.513, 3.772, -6.315], [-0.006, 3.774, -6.317], [2.52, 1.257, -6.151], [-0.002, 1.26, -6.141], [3.774, 3.777, -5.388], [1.252, 3.771, -5.389], [1.263, 1.256, -5.294], [3.773, 1.256, -5.287], [3.777, 5.024, -4.446], [1.259, 2.522, -4.449], [3.776, 2.527, -4.45], [1.258, -0.012, -4.45], [2.518, 2.518, -3.561], [2.518, 0.0, -3.561], [0.0, 2.518, -3.561], [0.0, 0.0, -3.561], [2.518, 3.777, -2.67], [2.518, 1.259, -2.67], [0.0, 3.777, -2.67], [0.0, 1.259, -2.67], [3.777, 1.259, -1.78], [3.777, 3.777, -1.78], [1.259, 1.259, -1.78], [1.259, 3.777, -1.78], [3.777, 2.518, -0.89], [3.777, 5.036, -0.89], [1.259, 2.518, -0.89], [1.259, 5.036, -0.89], [0.0, 0.0, 0.0], [0.0, 2.518, 0.0], [2.518, 0.0, 0.0], [2.518, 2.518, 0.0], [0.0, 1.259, 0.89], [0.0, 3.777, 0.89], [2.518, 1.259, 0.89], [2.518, 3.777, 0.89], [1.259, 3.777, 1.78], [1.259, 1.259, 1.78], [3.777, 3.777, 1.78], [3.777, 1.259, 1.78], [1.259, 0.0, 2.67], [1.259, 2.518, 2.67], [3.777, 0.0, 2.67], [3.777, 2.518, 2.67], [2.518, 2.518, 3.561], [2.518, 0.0, 3.561], [5.036, 2.518, 3.561], [5.036, 0.0, 3.561], [2.519, 3.778, 4.448], [2.523, 1.257, 4.447], [5.043, 1.257, 4.459], [5.04, 3.778, 4.456], [1.28, 1.262, 5.341], [3.769, 1.26, 5.337], [1.274, 3.777, 5.341], [3.767, 3.774, 5.336], [1.279, 0.002, 6.23], [3.77, 2.517, 6.228], [3.768, 5.035, 6.223], [1.28, 2.519, 6.233], [5.04, 2.519, 7.071], [5.038, 5.038, 7.064], [2.526, -0.004, 7.168], [2.527, 2.522, 7.173], [5.037, 1.258, 7.92], [5.033, 3.781, 7.921], [2.51, 3.779, 8.098], [2.52, 1.257, 8.089], [3.857, 1.257, 8.905], [3.85, 3.774, 8.9], [1.174, 3.776, 8.91], [1.183, 1.258, 8.903], [0.816, 2.509, 9.722], [4.214, 2.515, 9.717], [4.21, -0.002, 9.717], [0.813, 0.008, 9.721], [1.226, 2.524, 11.04], [1.225, 5.027, 11.039], [3.81, 2.53, 11.038], [3.809, 5.019, 11.038], [2.52, 1.257, 12.116], [5.037, 3.775, 12.345], [2.519, 3.773, 13.916], [0.001, 1.257, 13.944], [2.519, 1.255, 15.31], [5.037, 3.774, 15.378], [0.001, 1.255, 16.924], [2.519, 3.772, 16.921], [0.001, 3.773, 18.764], [2.519, 1.255, 18.746]]}}], "run_times": ["structure search with the learned potential PET-MAD (108 atoms): 557 s on 16 vCPUs (Intel Xeon).", "r²SCAN relaxation in our DFT code (108 atoms): 180 s on 16 vCPUs (AMD EPYC).", "r²SCAN single point in our DFT code (108 atoms): 163 s on 16 vCPUs (AMD EPYC)."]}